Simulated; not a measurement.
{"formula": "NaPb2CeTe4", "space_group": "P2/m", "property": "Bader charges", "method": {"name": "r²SCAN+rVV10, with Bader's analysis of the density", "program": "our DFT code", "known_error": "In our tests on over 100 crystals, our DFT code's and VASP's mean charges of an element differed by 0.01 e in the median, and by about 0.3 e at most, in perchlorates, where our DFT code's match a calculation with all the electrons."}, "notes": ["Sites are numbered by element in the order of the structure's list, and are given only where an element's atoms differ by 0.05 e or more.", "A Bader charge is not an oxidation state: in a salt it's usually smaller, and in an alloy it also counts how the atoms share the space.", "Our own script averages the atoms' charges, and gives any maximum of the density on a bond between two like atoms of a non-metal or metalloid to those atoms.", "The values leave out spin–orbit coupling.", "The remaining notes are on the crystal's structure and ground state.", "r²SCAN leaves the 4f electron of trivalent Ce at the Fermi level, which can make an insulator a metal. A partly filled 4f shell has several states in r²SCAN, and a calculation can end in one that is up to 0.1 eV per atom above the lowest.", "The ground state's two gaps alone don't show whether spin–orbit coupling has inverted the bands.", "With spin–orbit coupling a gap in r²SCAN+rVV10 is usually too narrow, unless the bands are inverted, so it needn't be nearer the real one than the gap without.", "r²SCAN+rVV10 can choose the wrong magnetic order, or give one to a crystal that really has none."], "caution": "Some of these results are doubtful; see the notes after them.", "structure": {"cell": {"a": 7.834, "b": 4.576, "c": 7.972, "beta": 108.85}, "sites": [["Na", "1a", 0, 0, 0], ["Pb", "1f", 0, 0.5, 0.5], ["Pb", "1g", 0.5, 0, 0.5], ["Ce", "1e", 0.5, 0.5, 0], ["Te", "2m", 0.2527, 0, 0.7559], ["Te", "2n", 0.2529, 0.5, 0.2456]], "relaxed_in": "r²SCAN+rVV10", "starting_structure": "a calculated one from the Alexandria database"}, "values": {"mean_charges_e": null}, "ground_state": {"method": "r²SCAN+rVV10", "program": "our DFT code", "energy_above_hull_meV_per_atom": 33, "magnetic_order": "ferromagnetic", "kind_of_order_is_decided_in_this_method": false}, "notes_on_the_results": {"notes": ["A run for this analysis departs from the ground state's: a moment differs by 2.09 μB. So one of the two isn't converged, or they are in different states. For that reason its figures, which follow, don't count as the crystal's values.", "Bader charges, in e, as each element's mean: Na +0.85, Pb +0.82, Ce +1.68 and Te −1.04.", "Where an element's atoms differ, their charges by site are: Pb1 +0.84 and Pb2 +0.79.", "The atoms' regions have mean volumes, in Å³, of: Na 10.1, Pb 27.4, Ce 23.2 and Te 45.6.", "The remaining notes are on the crystal's structure and ground state.", "The magnetic order is undecided, since the lowest states are too close to rank with confidence.", "The magnetic order is in doubt, since the runs that ranked the orders may have filled the orbitals differently.", "Beside the open 4f shell of trivalent Ce, the gap in r²SCAN+rVV10 usually opens at the 4f levels, and one of this size was typically a third of HSE06's in our tests."]}, "run_times": {"this_property": ["Our DFT code, r²SCAN+rVV10 single point with Bader charges (8 atoms, 128 k-points, spin-polarised): 69 s on 16 vCPUs (Intel Xeon)."]}}